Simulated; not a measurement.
{"formula": "CaNiCu11", "space_group": "C2/m", "property": "Bader charges", "method": {"name": "r²SCAN, with Bader's analysis of the density", "program": "our DFT code", "known_error": "In our tests on over 100 crystals, our DFT code's and VASP's mean charges of an element differed by 0.01 e in the median, and by about 0.3 e at most, in perchlorates, where our DFT code's match a calculation with all the electrons."}, "notes": ["Sites are numbered by element in the order of the structure's list, and are given only where an element's atoms differ by 0.05 e or more.", "A Bader charge is not an oxidation state: in a salt it's usually smaller, and in an alloy it also counts how the atoms share the space.", "Our own script averages the atoms' charges, and gives any maximum of the density on a bond between two like atoms of a non-metal or metalloid to those atoms.", "Electrons between the atoms, as in an electride, count as an atom's unless the density has a maximum there."], "structure": {"cell": {"a": 4.775, "b": 11.815, "c": 6.361, "beta": 111.36}, "sites": [["Ca", "2a", 0, 0, 0], ["Ni", "2c", 0, 0, 0.5], ["Cu", "2d", 0, 0.5, 0.5], ["Cu", "4e", 0.25, 0.25, 0], ["Cu", "8j", 0.1147, 0.387, 0.2276], ["Cu", "8j", 0.1702, 0.1769, 0.3573]], "relaxed_in": "r²SCAN", "starting_structure": "a calculated one from the Alexandria database"}, "values": {"mean_charges_e": {"Ca": 1.4, "Ni": -0.26, "Cu": -0.1}, "charges_of_unlike_sites_e": {"Cu1": -0.15, "Cu2": -0.16, "Cu3": -0.16, "Cu4": -0.01}, "mean_basin_volumes_Å3": {"Ca": 12.5, "Ni": 12.5, "Cu": 12.9}}, "ground_state": {"method": "r²SCAN", "program": "our DFT code", "energy_above_hull_meV_per_atom": 26, "magnetic_order": "none"}, "run_times": {"this_property": ["Our DFT code, r²SCAN single point with Bader charges (13 atoms, 640 k-points): 60 s on 16 vCPUs (Intel Xeon)."]}}